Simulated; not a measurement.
{"formula": "Rb3Tl2I5", "space_group": "C2/m", "property": "point defect", "of": {"defect": "interstitial I"}, "method": {"name": "HSE06 supercell at one k-point, with the atoms held where r²SCAN+rVV10 left them after a search in PBEsol, and corrected for its size", "program": "VASP 6.6.1, with our DFT code for the band gap and the permittivities, and pydefect 0.10.1 for the correction", "known_error": "This sort of defect wasn't checked systematically, but donors' levels deeper than 0.1 eV were 0.3 eV from measured ones on average, and anion vacancies' 0.5 eV; it binds localised holes less deeply than our study in r²SCAN, by up to 2 eV in the widest gaps."}, "notes": ["Charges from +3 to −1 were calculated, in a supercell of 50 atoms whose images lie 12.4 Å apart. There, at one mean-value k-point, away from Γ, VASP relaxed 16 defect structures with PBEsol, and then, with r²SCAN+rVV10, the best at each charge that the defect held. A relaxation stops, often at its first step in the second functional, once it is predicted to gain under 4 meV more in the first or 8 meV in the second, and that gain is counted. One that runs out of steps may have up to 50 meV left. The size correction (after Kumagai and Oba) uses a static permittivity of 6.9 to 8.9 by axis.", "Each charge's spin was chosen at a k-point that splits degenerate levels, and in PBEsol unless another came close there, so a higher one may be the true one. Only its likeliest places were calculated, so a lower one may have been missed. Only the nearest neighbours are listed, so longer bonds may be left out.", "The remaining notes are on the crystal's structure and ground state.", "Without spin–orbit coupling, the gap in r²SCAN+rVV10 of a halide of Tl or Pb is typically about 10% too narrow.", "With spin–orbit coupling a gap in r²SCAN+rVV10 is usually too narrow, so it needn't be nearer the real one than the gap without."], "caution": "Some of these results are doubtful; see the notes after them.", "structure": {"cell": {"a": 16.777, "b": 5.072, "c": 12.377, "beta": 119.38}, "sites": [["Rb", "2a", 0, 0, 0], ["Rb", "4i", 0.2038, 0, 0.7958], ["Tl", "4i", 0.4021, 0, 0.5961], ["I", "2c", 0, 0, 0.5], ["I", "4i", 0.1962, 0, 0.3111], ["I", "4i", 0.402, 0, 0.1075]], "relaxed_in": "r²SCAN+rVV10", "starting_structure": "a calculated one from the Alexandria database"}, "values": {"host_band_gap_eV": 3.81, "stable_charges": [1, 0, -1], "transition_levels": [{"charges": "+1/0", "above_valence_band_eV": 1.24, "below_conduction_band_eV": 2.56}, {"charges": "0/-1", "above_valence_band_eV": 1.39, "below_conduction_band_eV": 2.41}]}, "ground_state": {"method": "r²SCAN+rVV10", "program": "our DFT code", "energy_above_hull_meV_per_atom": 13, "magnetic_order": "none"}, "notes_on_the_results": {"notes": ["VASP then ran HSE06 on four of the defect's structures and on the perfect cell, with the atoms held. Those are the states that were stable in r²SCAN or might become so, and the hybrid hasn't tested any other charge. The valence-band top is the perfect cell's highest level, moved by r²SCAN's step from its k-point to the true top, and the gap of 3.8 eV is HSE06's by our DFT code. These values leave out spin–orbit coupling, which narrows the ground state's gap by 0.44 eV.", "As the Fermi level rises through the gap, the defect's charge goes from +1 to 0, then −1. (+1/0) lies 1.24 eV above the valence-band top and 2.56 eV below the conduction-band bottom. (0/−1) lies 1.39 eV above the valence-band top and 2.41 eV below the conduction-band bottom.", "Counting from the valence-band top, the study from r²SCAN+rVV10's energies, in the same gap, has (+1/0) unsettled at 0.73 eV; (0/−1) at 1.90 eV. That study's energy at a charge of 0 isn't plain r²SCAN's, whose self-interaction tends to spread a carrier. The trapped hole's energy is taken from its orbital, as calculated in the same structure without that carrier.", "At a charge of −1, it has 1 Tl at 3.16 Å, 3 Rb at 3.27 to 3.37 Å and 3 I at 3.73 to 3.77 Å. At a charge of 0, with one unpaired electron and 81% of the atoms' spin on two I, it has 2 I at 3.16 to 3.58 Å, 2 Tl at 3.25 Å and 2 Rb at 3.70 to 3.73 Å, and one I atom has moved 1.6 Å away from it. At a charge of +1, it has 2 I at 2.84 to 3.32 Å and 2 Tl at 3.39 Å, and one I atom has moved 1.4 Å away from it.", "With self-interaction taken out, the study in r²SCAN traps a hole 1.90 eV from the valence-band top, at a charge of 0. Methods can differ by half an eV or more on such a carrier, even on one structure.", "The charge 0 is stable by only 0.07 eV, which is within this method's error, so it may not be stable at all. In such a compound of Tl, HSE06's gap may be too wide as well as too narrow, and the levels' depths err with it."]}, "run_times": {"this_property": ["Our DFT code, r²SCAN single point, 2 runs (10 atoms): 10 s (20 k-points) and 22 s (108 k-points) on 4 vCPUs (Intel Xeon).", "Our DFT code, r²SCAN single point with band energies (10 atoms, 20 k-points, bands at 62 k-points): 12 s on 16 vCPUs (Intel Xeon).", "Our DFT code, r²SCAN single point with band energies, 2 runs (10 atoms): 16 s (54 k-points, bands at 4 k-points) and 44 s (20 k-points, bands at 44 k-points) on 4 vCPUs (Intel Xeon).", "Our DFT code, HSE06 single point with band energies (10 atoms, 16 k-points, bands at 4 k-points): 77 s on 16 vCPUs (AMD EPYC).", "Our DFT code, r²SCAN DFPT Γ-point phonons, permittivity and Born charges with their ground state (10 atoms, 20 k-points, further k-points of its own for the field's response): 71 s on 16 vCPUs (Intel Xeon).", "pydefect, finite-size charge corrections, 29 runs: 2 to 5 s each on 4 vCPUs, summing to 80 s.", "Its runs, timed or not, include those on the perfect crystal, and the semilocal search for the defect's structures."]}}